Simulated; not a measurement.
{"title": "Diffusion of Na through β-W, by vacancies", "series": ["Guests in β-W, on the host's site", "Na in elemental metals, on the host's site"], "method": "Plane-wave PAW DFT in our DFT code, in a neutral periodic cell of the ideal crystal, of fixed size, at 0 K, with no zero-point energy or spin–orbit coupling. The learned potentials PET-MAD-S 1.6 and PET-OMat-S 1.0 proposed starting structures, and give none of the values. r²SCAN relaxed them with quicker settings: a 2×2×2 k-mesh, a smearing of 0.2 eV, coarser grids, larger cores for a host's late metals, and plane waves that fade out around 390 eV. r²SCAN's energies are single points at those structures, on a 5×5×5 mesh (interpolated from a coarser one) with that cutoff at 390 eV and a search for lower electronic and magnetic states, and are extrapolated from a smearing of 0.1 eV to none. PBEsol, RPBE and optB86b-vdW gave single points on the coarse mesh, with spin only where r²SCAN has moments and with those structures stretched to each one's own lattice, and take r²SCAN's correction for the mesh.", "search": "As the barrier was high, each potential led a search of its own. In the one that is kept, the potential found 18 forms and tried 79 paths between them. Over both, r²SCAN made 45 relaxations, screened the saddles that could matter by single points, and made 19 climbing-image elastic bands, from bent starts. No saddle's vibrations were calculated. The search allows one vacancy, within 5.1 Å of the guest, and at most one host atom on a wrong site, so it leaves out clusters of vacancies. This is diffusion through the perfect lattice, while in a real film grain boundaries are often much faster.", "definitions": "The migration barrier is the highest saddle of the lowest path found on which the guest can travel without end, over the defect's lowest form. The pair has to travel as a whole, so the vacancy must also get round the guest, or leave it and come back. A binding energy is positive where the two attract. The activation energies are the highest saddle over the lone guest on its site, with and without the cost of making the vacancy, and hold at low temperature while few guests are paired. But where a vacancy costs less than the binding energy, most guests on these sites are paired in equilibrium, so the one with equilibrium vacancies counts from the pair, and equals the migration barrier. Clusters aren't allowed for. A guest that prefers another sort of site has to pay that difference too. A removed host atom joins the host. A relaxation volume is by how much the defect would swell a free crystal, and directions are on the conventional cell's three axes.", "known_errors": "Against measurements, the main method's activation energies were 7% off on average (0.23 eV, and at worst 32% too low, for Pt in Pt) for self-diffusion in 9 metals, and 6% off on average (0.22 eV, and at worst 17% too high, for Al in Zr) for 14 solutes in Ni, W, Ti and Zr. Differences between guests in one host were off by 0.28 eV, which is 74% of their mean size, and 10 of the 11 over 0.3 eV had the right sign. That misses our mark for the differences. The barrier wasn't checked apart from the other terms. In tests, a final mesh 1.6 times as dense moved 9 barriers by 0.01 eV on average (0.4% of their size, and 0.03 eV at most), and 21 vacancies' formation energies by 0.03 eV on average (1.4% of their size, and 0.13 eV at most). Cells of twice the size moved 14 barriers by 0.09 eV on average (3.0% of their size, and 0.39 eV at most), and 12 vacancies' formation energies by 0.07 eV on average (2.3% of their size, and 0.29 eV at most). VASP in our DFT code's place moved 7 barriers by 0.01 eV on average (0.3% of their size, and 0.02 eV at most), and 4 vacancies' formation energies by 0.01 eV on average (0.3% of their size, and 0.02 eV at most). The search can miss a lower path or form. Of 53 routes that a test searched again, twice as hard and with other potentials, 4 ended with a saddle or a resting form over 0.1 eV lower, and 2 with one that much higher, by up to 23% of the barrier. Binding energies are less sure in proportion. The denser mesh moved 7 of them by 0.03 eV on average (9% of their size, and 0.06 eV at most), and the larger cells moved 10 by 0.04 eV (10%, and 0.14 eV at most).", "host": {"name": "β-W", "structure": "A15 (the β phase)", "space_group": "Pm-3n (223)", "r²SCAN lattice constants, Å": [5.054, 5.054, 5.054], "r²SCAN bulk modulus, GPa": 314, "supercell": "128 sites, at least 14.29 Å from their images"}, "values": {"migration barrier, eV": {"r²SCAN": 3.51, "PBEsol": 3.35, "RPBE": 3.32, "optB86b-vdW": 3.27}, "vacancy's formation energy, eV": {"r²SCAN": 3.76, "PBEsol": 3.75, "RPBE": 3.47, "optB86b-vdW": 3.61}, "activation energy with equilibrium vacancies, eV": {"r²SCAN": 6.18, "PBEsol": 6.0, "RPBE": 5.68, "optB86b-vdW": 5.83}, "binding energy of the lowest pair, eV": {"r²SCAN": 1.09, "PBEsol": 1.11, "RPBE": 1.11, "optB86b-vdW": 1.04}, "activation energy at a fixed concentration of vacancies, eV": {"r²SCAN": 2.41, "PBEsol": 2.25, "RPBE": 2.21, "optB86b-vdW": 2.23}, "the path's highest hop that moves the guest": {"in which": "the guest moves 3.04 Å", "its top over the lowest pair, eV": {"r²SCAN": 2.8, "PBEsol": 2.8, "RPBE": 2.74, "optB86b-vdW": 2.73}}, "directions": "That barrier is for travel along [0 1 0] or any equivalent. A vacancy that goes further than 5.1 Å from the guest wasn't tried, and might open more directions at that barrier.", "migration barrier in all three dimensions (an upper bound), eV": {"r²SCAN": 3.75, "PBEsol": 3.56, "RPBE": 3.57, "optB86b-vdW": 3.47}, "agreement": "r²SCAN, PBEsol, RPBE and optB86b-vdW put the migration barrier from 3.27 to 3.51 eV, a spread of 7% of r²SCAN's value."}, "rates": {"about": "Each is log₁₀ of a rate in s⁻¹, as ν exp(−E/kT) with that functional's energy. ν is 3 THz, the frequency in a sine-shaped well of the limiting hop's r²SCAN height, length and mass. That leaves out the entropy and the number of equivalent hops, which can add two or more decades, and an error of 0.1 eV is 0.75 decades at 400 °C.", "one pair's passages over the highest saddle": {"100 °C": {"r²SCAN": -34.9, "PBEsol": -32.8, "RPBE": -32.4, "optB86b-vdW": -31.6}, "400 °C": {"r²SCAN": -13.8, "PBEsol": -12.6, "RPBE": -12.4, "optB86b-vdW": -12.0}, "800 °C": {"r²SCAN": -4.0, "PBEsol": -3.3, "RPBE": -3.1, "optB86b-vdW": -2.9}}, "one guest atom's, with equilibrium vacancies": {"100 °C": {"r²SCAN": -71.0, "PBEsol": -68.5, "RPBE": -64.2, "optB86b-vdW": -66.3}, "400 °C": {"r²SCAN": -33.8, "PBEsol": -32.4, "RPBE": -30.0, "optB86b-vdW": -31.2}, "800 °C": {"r²SCAN": -16.5, "PBEsol": -15.7, "RPBE": -14.2, "optB86b-vdW": -14.9}}}, "the lowest form, in r²SCAN": {"form": "The guest is on a site of W, 0.64 Å from its centre. Empty site: W (1.9 Å from the guest).", "guest's nearest atoms' distances, Å": {"W": [2.69, 2.69, 2.99, 2.99, 2.99, 2.99, 3.04, 3.11, 3.11, 3.38, 3.38, 3.38, 3.38]}, "guest's Bader charge, e": 0.75, "guest's Bader volume, Å³": 7.3, "guest's moment, μB": 0.0, "relaxation volume, Å³": -4.0, "atoms around the guest (x y z from it, Å)": "W -0.66 0.00 2.61; W -0.66 0.00 -2.61; W -0.63 -2.62 -1.30; W -0.63 -2.62 1.30; W -0.63 2.62 1.30; W -0.63 2.62 -1.30; W 3.04 0.00 0.00; W 1.86 -2.50 0.00; W 1.86 2.50 0.00; W 1.87 -1.27 2.51; W 1.87 -1.27 -2.51; W 1.87 1.27 2.51; W 1.87 1.27 -2.51"}, "the highest saddle, in r²SCAN": {"on a hop in which": "an atom of W moves 2.67 Å", "that atom's nearest atoms' distances, Å": {"W": [2.51, 2.62, 2.63, 2.71, 2.74, 3.14]}, "guest's nearest atoms' distances, Å": {"W": [2.53, 2.64, 2.87, 2.88, 2.97, 2.97, 2.99, 3.04, 3.05, 3.17, 3.18]}, "guest's Bader charge, e": 0.72, "guest's Bader volume, Å³": 6.6, "guest's moment, μB": 0.0, "relaxation volume, Å³": -3.5, "atoms around the guest (x y z from it, Å)": "W -2.52 0.00 0.27; W 2.63 0.02 0.28; W 1.39 -2.50 0.27; W 1.36 2.52 0.25; W 1.36 1.29 -2.30; W 1.48 -1.25 -2.25; W -1.15 0.01 2.76; W -1.17 2.63 -1.00; W -1.16 -2.64 -0.99; W -1.16 -2.52 1.54; W -1.16 2.54 1.53; W 1.37 -1.25 2.78; W 1.37 1.29 2.77; W -1.15 -1.14 -3.00"}, "path": {"about": "Energies here are r²SCAN's with the quicker settings, over form A, which is the lowest with the final ones. These hops can be repeated without end, and each round advances the guest by 2.53 Å along [0 1 0] on average.", "forms": {"A": {"energy, eV": 0.0, "form": "The guest is on a site of W, 0.64 Å from its centre. Empty site: W (1.9 Å from the guest)."}, "B": {"energy, eV": 1.21, "form": "The guest is on a site of W, 0.37 Å from its centre. Empty site: W (2.5 Å from the guest)."}, "C": {"energy, eV": 1.14, "form": "The guest is on a site of W, 0.04 Å from its centre. Empty site: W (4.7 Å from the guest)."}, "D": {"energy, eV": 1.36, "form": "The guest is on a site of W, 0.03 Å from its centre. Empty site: W (3.1 Å from the guest)."}}, "hops": [{"from": "A", "to": "B", "in which": "an atom of W moves 2.99 Å", "top, eV": 3.26}, {"from": "B", "to": "C", "in which": "an atom of W moves 2.67 Å", "top, eV": 3.5}, {"from": "C", "to": "D", "in which": "an atom of W moves 2.2 Å", "top, eV": 3.12}, {"from": "D", "to": "D", "in which": "the guest moves 3.04 Å", "top, eV": 2.8}, {"from": "D", "to": "C", "in which": "an atom of W moves 2.2 Å", "top, eV": 3.12}, {"from": "C", "to": "B", "in which": "an atom of W moves 2.67 Å", "top, eV": 3.5}, {"from": "B", "to": "A", "in which": "an atom of W moves 2.99 Å", "top, eV": 3.26}]}, "run_times": ["r²SCAN relaxation of the perfect supercell, in our DFT code (128 atoms): 149 s on 16 vCPUs (AMD EPYC).", "r²SCAN single points at the full cutoff, on the fine mesh with a search for lower electronic states, and on the coarse mesh, in our DFT code, 2 runs (127 to 128 atoms): 1,585 to 1,845 s each on 16 vCPUs (AMD EPYC).", "single points in PBEsol, RPBE, optB86b-vdW, in our DFT code, 2 runs (127 to 128 atoms): 244 to 515 s each on 8 vCPUs (AMD EPYC, Intel Xeon).", "relaxations of a reference crystal or molecule in each functional, in our DFT code, 6 runs (1 to 8 atoms): 4 to 27 s each on 8 vCPUs (AMD EPYC, Intel Xeon).", "a search for forms and paths with the learned potential PET-OMat-S 1.0, which only proposes structures (127 atoms): 789 s on 8 vCPUs (AMD EPYC).", "a stretch of the search for the lowest path, which is many r²SCAN relaxations and elastic bands, in our DFT code, 2 runs (127 atoms): 311 to 403 s each on one H100.", "a search for forms and paths with the learned potential PET-MAD-S 1.6, which only proposes structures (127 atoms): 1,720 s on 8 vCPUs (AMD EPYC).", "r²SCAN single points at the full cutoff, on the fine mesh with a search for lower electronic states, and on the coarse mesh, in our DFT code, 5 runs (127 to 128 atoms): 41 to 51 s each on one H100.", "single points in PBEsol, RPBE, optB86b-vdW, in our DFT code, 2 runs (127 to 128 atoms): 16 to 32 s each on one H100.", "a search for single sites' forms with the learned potential PET-OMat-S 1.0, which only proposes structures, 2 runs (127 to 128 atoms): 84 to 519 s each on 4 vCPUs (AMD EPYC).", "r²SCAN relaxations of one site, in our DFT code, 2 runs (127 to 128 atoms): 486 to 580 s each on 8 vCPUs (AMD EPYC 9755, Intel Xeon)."]}